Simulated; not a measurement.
{"subject": "Segregation of O as an interstitial to the coincidence interface of Si-terminated NiSi2(111) with O-terminated α-quartz SiO2(0001)", "series": ["Guests as interstitials at the coincidence interface of Si-terminated NiSi2(111) with O-terminated α-quartz SiO2(0001), in which the guest changes", "O as an interstitial at the interfaces of NiSi2 (fluorite), in which the other material or the faces that meet changes"], "method": "Plane-wave PAW r²SCAN, at a cutoff of 540 eV, with no spin–orbit coupling, zero-point energy or entropy. The periodic cell has 179 sites and one guest for every 0.88 nm² of the interface, 10.1 Å from its images. Its size is fixed, and its second interface, whose atoms are held, is 16.6 Å away across the NiSi2. The learned potential PET-MAD proposed forms at the interface from 66 starts. r²SCAN relaxed 6 of those forms, mostly the likeliest to be lowest. The perfect crystal, in a cell of 96 sites, was searched likewise. The potential also started the guest on the host's sites, with that atom pushed into a hole or onto the face, and in further holes. Forms that DFT found lower from those are included. Throughout, the perfect crystal included, the guest is an added atom. It may prefer another sort of site, which isn't compared here. A guest beside a vacancy wasn't tried, and a large one may lie lower there. Nor was it tried on the sites of the SiO2 or inside that, where it may lie lower. Relaxations ran to 0.015 eV/Å, looser than the program's default, on 4 k-points with a Gaussian smearing of 0.25 eV. Each energy is a single point on 24 k-points, at a smearing of 0.15 eV, with a search for lower electronic states, extrapolated to no smearing. In those the program solves a few k-points and interpolates to the rest, which isn't its default, and the search's trials take a coarser mesh. The other cells' meshes are about as dense. The other methods are such single points on r²SCAN's lowest structures, scaled to their own volume of NiSi2: PBEsol (510 eV, lengths × 1.0007) and RPBE (510 eV, lengths × 1.0174). Neighbours are an element's atoms up to 1.25 times as far as its nearest. A segregation energy is a form's energy less that of the guest's lowest form in the perfect crystal, so a negative one means that the interface binds it. Whether the guest would dissolve or precipitate isn't tested.", "known_errors": "In our tests on 6 cases at interfaces, twice the area moved the lowest segregation energy by 0.04 eV on average (8% of the mean size, and at most 0.11 eV), and the change in the work of separation by 0.07 eV on average (8% of the mean size, and at most 0.18 eV). Harder searches on other potentials found a form over 0.05 eV lower, in the bulk or at the interface, in none of 20 random cases, and on the faces in 4 of 20. None of those tests had a compound wire or SiO2. An added guest in a conducting compound has many forms. ", "lab_check": "Too few measurements could be compared to pass or fail our segregation energies at interfaces. Against the only one, a loosely measured enthalpy at Al's interface with Al₂O₃, r²SCAN bound the guest too weakly, by 57% of the measured size.", "clean_interface": {"method": "r²SCAN", "surface_cells_of_wire_and_partner": [7, 4], "angle_between_their_shortest_lattice_vectors_deg": 19.1, "wire_strain_percent": 0, "partner_principal_strains_percent": [2.4, 2.4], "wire_thickness_A": 16.6, "partner_thickness_A": 10.9, "wire_atoms_in_a_full_layer": 21, "wire_atoms_added_at_the_interface": 6, "wires_outer_layers": [{"atoms": 27, "spacing_from_the_partners_first_layer_A": 3.17}], "pairs_across_the_interface": {"Ni-O": {"shortest_A": 3.16}, "Ni-Si": {"shortest_A": 3.82}, "Si-O": {"shortest_A": 1.61, "within_2.12_A": {"pairs_per_nm2": 9.1, "mean_A": 1.64}}, "Si-Si": {"shortest_A": 3.04}}, "a_layer_of_the_wire": "It has 3 planes, over which its values are means. The outermost plane is 1.77 Å from the partner's first layer.", "work_of_separation_J_m2": 5.64, "parted_face": "The faces keep the interface's own arrangement or number of atoms, so they aren't both perfect.", "work_of_adhesion_against_a_perfect_face_J_m2": 4.92, "work_of_parting_one_layer_within_the_wire_J_m2": 2.64, "bonds_that_the_partners_bare_face_formed_A": {"O-O": [1.61, 1.61, 1.61, 1.62]}, "partner": "Every layer of it has distorted, by 0.22 to 0.83 Å.", "found_by": "learned potentials' searches over translations and the number of the wire's formula units, with the lowest forms relaxed in r²SCAN. The orientation and termination were chosen, and the interface was kept sharp.", "antisites": "The clean interface already has Ni on a site of the crystal's Si (4.9 Å from the plane). Sites here are named by their atoms in the clean cell. So a guest or vacancy in such an atom's place is really on the other sublattice, and its binding includes that antisite's removal, while the other element in its place restores the crystal's order."}, "doubts": ["Some of these results are doubtful; see the notes after them."], "in_the_perfect_crystal": [{"form": "interstitial", "r²SCAN": {"nearest_site_of_the_clean_cell_A": 1.39, "guest_to_neighbours_A": {"Si": [1.67, 1.67], "Ni": [1.9]}, "guest_Voronoi_volume_A3": 11.4, "largest_move_of_the_host_A": 0.43, "guest_Bader_charge_e": -1.66}}], "at_the_interface": [{"form": "interstitial, 0.4 Å from the plane", "such_places_per_nm2": 1.14, "r²SCAN": {"nearest_site_of_the_clean_cell_A": 1.98, "guest_to_neighbours_A": {"Si": [1.65, 1.67]}, "guest_Voronoi_volume_A3": 15.6, "largest_move_of_the_host_A": 1.35, "guest_Bader_charge_e": -1.68, "segregation_energy_eV": -3.68}}, {"form": "interstitial, 0.6 Å from the plane", "such_places_per_nm2": 1.14, "r²SCAN": {"nearest_site_of_the_clean_cell_A": 1.38, "guest_to_neighbours_A": {"Si": [1.63, 1.65]}, "guest_Voronoi_volume_A3": 18.1, "largest_move_of_the_host_A": 0.32, "guest_Bader_charge_e": -1.68, "segregation_energy_eV": -3.23}}, {"form": "interstitial, 0.3 Å from the plane", "such_places_per_nm2": 1.14, "r²SCAN": {"nearest_site_of_the_clean_cell_A": 1.86, "guest_to_neighbours_A": {"Si": [1.67, 1.69]}, "guest_Voronoi_volume_A3": 17.7, "largest_move_of_the_host_A": 0.84, "guest_Bader_charge_e": -1.67, "segregation_energy_eV": -3.04}}, {"form": "interstitial, 0.8 Å from the plane", "such_places_per_nm2": 1.14, "r²SCAN": {"nearest_site_of_the_clean_cell_A": 1.29, "guest_to_neighbours_A": {"Si": [1.62, 1.63]}, "guest_Voronoi_volume_A3": 18.4, "largest_move_of_the_host_A": 0.57, "guest_Bader_charge_e": -1.68, "segregation_energy_eV": -2.91}}, {"form": "interstitial, 0.4 Å from the plane, towards the SiO2", "such_places_per_nm2": 1.14, "r²SCAN": {"nearest_site_of_the_clean_cell_A": 1.68, "guest_to_neighbours_A": {"Si": [1.68, 1.73], "Ni": [2.11]}, "guest_Voronoi_volume_A3": 11.9, "largest_move_of_the_host_A": 0.42, "guest_Bader_charge_e": -1.64, "segregation_energy_eV": -2.76}}, {"form": "interstitial, 0.5 Å from the plane", "such_places_per_nm2": 1.14, "r²SCAN": {"nearest_site_of_the_clean_cell_A": 1.57, "guest_to_neighbours_A": {"Si": [1.64, 1.66]}, "guest_Voronoi_volume_A3": 16.1, "largest_move_of_the_host_A": 0.94, "guest_Bader_charge_e": -1.68, "segregation_energy_eV": -2.41}}], "lowest_form": {"segregation_energy_eV": {"r²SCAN": -3.68, "PBEsol": -3.37, "RPBE": -3.36}, "agreement": "The methods agree on the sign. In r²SCAN, PBEsol and RPBE the interface binds the guest. They span 0.32 eV, or 9% of the largest."}, "cohesion": {"method": "The cell is parted between its two materials by 13 Å of vacuum, with a dipole correction, and relaxed. The change in the work of separation is the guest's energy on the faces less that in its lowest form at the interface (Rice and Wang's measure), so a positive one strengthens it and a negative one embrittles it. This is ideal brittle parting, with no plasticity, and it matters only as far as the guest gathers there. r²SCAN relaxed 5 of the potential's forms on the faces. The two materials stay joined at the cell's second interface.", "lab_check": "This sort missed its lab check, of the sign of a guest's effect on adhesion. With the guest in the lowest form that counted on either face, r²SCAN (in some cases r²SCAN+rVV10) had the right sign in 12 of 13 cases where it lowers a measured adhesion, and in 6 of 11 where it raises one (3 of 11 before we found values on oxides' faces unsound, and stopped counting them). With the guest kept on the wire's face those were 9 of 13 and 9 of 11. Most of the measurements are loose, and a bare face can be far more reactive than a real one.", "doubts": ["The bare oxygen-rich face is far more reactive than a real one, and the lowest way of pairing its oxygens wasn't searched for."], "with_the_guest_on_the_face_of_the_wire": {"form": "added, 0.3 Å beyond the outermost plane of the face of NiSi2, with an atom of Si pushed out of its site", "r²SCAN": {"site_without_the_guest": {"neighbours": "1 Ni at a mean 2.38 Å and 3 Si at a mean 2.54 Å"}, "guest_to_the_pushed_atom_A": 3.34, "guest_off_that_site_A": 1.6, "guest_to_neighbours_A": {"Si": [1.65, 1.67]}, "largest_move_of_the_host_but_for_the_pushed_atom_A": 1.15, "guest_Bader_charge_e": -1.68, "change_in_work_function_eV": -0.26, "segregation_energy_eV": -2.69}, "change_in_work_of_separation_eV_per_guest": {"r²SCAN": 0.99, "PBEsol": 0.77, "RPBE": 0.75}, "at_this_coverage": {"r²SCAN": {"J_m2": 0.18, "percent_of_the_clean_work": 3.2}}, "agreement": "The methods agree on the sign. In r²SCAN, PBEsol and RPBE it raises the work of this parting, which may not be the easiest. They span 0.24 eV, or 24% of the largest."}, "with_the_guest_on_the_face_of_the_other_material": "No value is given. That parting may be the easier one.", "notes_on_the_results": {"doubts": ["The clean NiSi2 parts more easily within itself, so this isn't where the joint would break, and its own atoms may also gain by staying on the other face."]}}, "structure": {"about": "The lowest form at the interface, relaxed in r²SCAN, in Å, from the guest outwards. The interface is normal to z.", "cell": [[9.52, 3.298, 0.0], [-7.616, 6.596, 0.0], [-0.195, -0.336, 27.53]], "atoms": "O 0.00 0.00 0.00; Si 0.74 1.42 0.40; Si -0.14 -0.72 -1.50; O -0.34 2.40 1.11; O 1.92 1.13 1.48; O -0.54 -0.82 2.71; O -2.73 -0.24 1.32; Si -1.88 -1.41 2.04; O -1.47 -2.59 0.99; Ni 1.83 0.11 -2.55; Si 1.66 2.30 -1.59; Ni -2.02 0.14 -2.62; Si -0.07 1.24 -3.20; Si -0.33 -3.43 0.19; Ni -0.07 -2.93 -1.96; Si -2.03 2.32 -1.87; Si 2.79 0.12 2.37; O 3.21 -1.20 1.54; Si -3.97 0.32 0.42; Si 0.42 -0.84 4.01; O 1.92 -0.39 3.62; O 0.76 -3.85 1.35; Si -1.15 3.46 2.03; Si 1.66 -2.10 -3.23; Si 3.73 -0.96 -1.72; Si -1.89 -2.09 -3.23; Ni -0.17 3.50 -2.57; Si -3.96 -0.84 -1.68; O -2.24 2.62 2.90; Si -3.81 2.58 -0.33; Si 4.20 -1.89 0.46; O -2.82 -2.04 3.20; Si 3.67 1.30 -3.11; O -0.12 0.25 5.06; O 4.11 0.91 2.84; Si 1.75 0.13 -4.79; O 0.48 -2.33 4.64; O -0.12 4.27 2.99; Si -3.98 1.17 -3.26; Si -2.11 0.12 -4.84; O -5.28 0.50 1.40; Ni 3.64 -3.20 -2.62; Ni -0.18 -3.11 -4.56; O 1.00 2.68 4.74; Ni -0.18 1.19 -5.57; Si 1.10 4.13 4.04; Si -0.15 3.41 -4.82; Si -3.53 2.78 3.87; Si 0.46 1.58 5.79; Ni 5.62 0.23 -2.48; O 5.71 -2.00 1.13; Si -4.26 -2.10 3.92; Ni 1.83 -2.01 -5.62; O -4.88 2.58 2.99; Si -0.18 -1.09 -6.22; Ni -2.18 -2.03 -5.64; O -3.57 1.68 5.05; Si -5.79 2.35 -1.67; Ni -5.98 0.21 -2.51; O -4.60 -0.71 4.67; O 4.19 -2.35 4.53; Si -0.23 -3.23 5.78; Si -6.00 1.69 2.25; Si 5.53 -2.01 -3.21; Ni 3.64 1.24 -5.53; Si 3.64 -3.16 -4.85; O -0.86 -4.57 5.13; Si 1.72 2.28 -6.31; O -1.41 -2.35 6.43; O -0.78 2.16 6.62; Si -2.09 2.32 -6.28; O 1.73 1.15 6.70; Ni -4.04 1.25 -5.60; Si -4.16 0.37 5.79; O 5.34 0.00 4.98; Si 5.55 0.15 -4.74; O -2.97 -0.21 6.69; Si 3.68 -0.93 -6.30; O 3.47 -0.92 6.55; Si 4.74 -1.32 5.65; Si -4.02 -0.95 -6.32; Si 7.36 -0.95 -1.68; Si -5.93 0.14 -4.77; O -7.00 0.95 3.27; O 0.86 -3.63 6.91; Si -2.12 -1.34 7.45; Si 2.63 0.07 7.50; Si -0.18 1.18 -7.86; Ni -7.85 1.31 -1.20; Ni 5.57 -2.05 -5.56; Si -1.41 3.37 7.48; Si 1.71 -2.09 -7.89; O -1.01 -0.55 8.32; Si -2.11 -2.08 -7.89; O 1.63 -0.92 8.30; Si -7.83 1.49 -3.44; O -5.44 0.72 6.73; Ni -0.20 -1.00 -8.65; Si 3.62 1.22 -7.86; Si -4.03 1.23 -7.88; Si -5.98 2.40 -6.27; O 5.97 -1.95 6.50; O -2.89 3.06 8.05; Ni 1.72 2.30 -8.63; Ni -2.09 2.31 -8.60; O -3.14 -2.26 8.29; O 3.67 0.95 8.38; Si 0.33 -0.55 9.21; Ni 3.62 -0.97 -8.63; O -0.40 3.61 8.70; Si 1.71 0.11 -9.40; Ni -4.02 -0.97 -8.66; Si -2.11 0.12 -9.39; Ni -7.80 1.16 -5.69; Si 7.51 -0.91 -6.27; Si 5.54 -2.06 -7.85; O 0.74 0.89 9.82; Si -0.20 -3.19 -9.44; Si -0.19 3.40 -9.39; Si -6.17 1.72 7.77; Si 0.87 4.11 9.55; O -5.14 2.19 8.91; Si -3.77 2.89 9.39; O 0.05 -1.59 10.43; Si 5.07 0.91 9.21; Si 3.63 -3.17 -9.39; Ni -5.91 2.32 -8.69; O -2.84 1.95 10.34; Si 5.51 0.13 -9.43; O 3.41 -2.36 10.18; Si -0.21 -1.01 -11.00; Si -5.92 0.11 -9.45; Si -7.81 1.23 -7.92; O 5.12 -0.51 9.98; O -4.41 -1.17 10.28; O 1.34 3.10 10.78; Si 1.70 2.30 -10.96; O -7.42 1.04 8.55; Si -2.09 2.30 -10.94; O -1.59 -4.49 10.37; Si 1.25 1.48 11.28; Ni 7.41 -0.97 -8.67; Si 3.60 -0.98 -10.97; Si -4.02 -1.00 -11.00; Ni 1.69 0.12 -11.69; Ni -2.11 0.12 -11.70; Si 4.15 -1.22 11.14; Si -0.42 -1.38 12.00; Ni -0.21 3.40 -11.67; Ni -0.20 -3.23 -11.77; Si -2.38 1.98 11.93; Si -0.21 1.21 -12.54; Ni 3.64 -3.19 -11.68; Si -5.91 2.28 -11.01; Si 1.73 -2.07 -12.44; Si -4.28 -1.33 11.92; Ni -0.45 0.89 12.74; Si -2.13 -2.09 -12.50; Ni 5.47 0.11 -11.73; Ni 3.27 0.69 12.51; Si -4.02 1.21 -12.47; Ni -5.93 0.05 -11.77; Si 3.55 1.15 -12.68; Ni 1.44 -2.49 12.92; Ni -2.37 -2.40 12.80; Si 7.39 -0.99 -11.01; Si 1.68 4.44 -12.55; Ni 1.49 4.12 12.75; Si 1.43 -0.29 13.42; Si -2.34 -0.21 13.36; Ni -4.27 0.82 12.85; Si -6.09 1.97 12.14; Si -0.41 3.04 13.44; Si -0.48 -3.57 13.38; Si 5.53 -2.09 -12.55; Si 7.24 -1.21 11.89; Ni 5.37 -2.39 12.72; Si 3.44 -3.51 13.42; Si 5.24 -0.21 13.40; Si -6.18 -0.39 13.34"}, "notes_on_the_results": {"doubts": ["A form that counts at the interface moves three or more of the host's atoms by over 0.6 Å in this narrow cell, so its energy may depend on the coverage. "]}, "run_times": ["relaxations with the learned potential PET-MAD, which propose the guest's sites, 4 runs (96 to 179 atoms): 267 to 1,290 s each on 16 vCPUs (AMD EPYC).", "r²SCAN relaxation, 13 runs (96 to 180 atoms): 122 to 1,052 s each on 8 vCPUs (AMD EPYC, AMD EPYC 9755, Intel Xeon).", "r²SCAN single point, with a search for lower electronic states, in the DFT code, 2 runs (96 to 97 atoms): 524 to 556 s each on 8 vCPUs (AMD EPYC, Intel Xeon).", "PBEsol stresses of the perfect crystal, for its lattice, in the DFT code (3 atoms): 6 s on 16 vCPUs (AMD EPYC).", "PBEsol single point, with a search for lower electronic states, in the DFT code, 2 runs (96 to 97 atoms): 257 to 288 s each on 8 vCPUs (AMD EPYC, Intel Xeon).", "RPBE stresses of the perfect crystal, for its lattice, in the DFT code (3 atoms): 6 s on 16 vCPUs (AMD EPYC).", "RPBE single point, with a search for lower electronic states, in the DFT code, 2 runs (96 to 97 atoms): 280 to 368 s each on 8 vCPUs (AMD EPYC, Intel Xeon).", "r²SCAN single point, with a search for lower electronic states, in the DFT code, 9 runs (179 to 180 atoms): 683 to 3,480 s each on 16 vCPUs (AMD EPYC, Intel Xeon, Intel Xeon 6975P-C).", "PBEsol single point, with a search for lower electronic states, in the DFT code, 4 runs (179 to 180 atoms): 305 to 487 s each on 16 vCPUs (AMD EPYC, Intel Xeon).", "RPBE single point, with a search for lower electronic states, in the DFT code, 4 runs (179 to 180 atoms): 394 to 710 s each on 16 vCPUs (AMD EPYC, Intel Xeon).", "r²SCAN relaxation, 6 runs (179 to 180 atoms): 249 to 783 s each on 16 vCPUs (AMD EPYC, Intel Xeon).", "r²SCAN relaxation, 3 runs (179 to 180 atoms): 21 to 25 s each on one H100.", "r²SCAN single point, with a search for lower electronic states, in the DFT code (180 atoms): 60 s on one H100.", "PBEsol single point, with a search for lower electronic states, in the DFT code (180 atoms): 33 s on one H100.", "RPBE single point, with a search for lower electronic states, in the DFT code (180 atoms): 39 s on one H100."]}